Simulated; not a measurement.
{"formula": "C16H8Fe3N2O8S2", "space_group": "P-1", "property": "magnetic ground state among collinear orders", "method": {"name": "r²SCAN+rVV10", "program": "dft", "known_error": "On insulators without a U in our tests, it told rightly whether a magnet has a net moment or is an antiferromagnet in 124 of 135, missed measured ordered moments by 0.4 μB on average, and gave an order to 9 of 22 that really have none. Its competing phases and elements may have used any of our builds. Put on one zero, their energies agreed within 0.13 meV per atom in nine of ten, but about one magnetic run in fifty ended in another state."}, "caution": "Some of these results are doubtful; see the notes after them.", "structure": {"cell": {"a": 8.797, "b": 10.737, "c": 11.48, "alpha": 109.06, "beta": 105.01, "gamma": 94.29}, "sites": [["N", "2i", 0.0539, 0.2262, 0.4774], ["N", "2i", 0.1564, 0.4268, 0.6031], ["H", "2i", -0.0363, 0.1442, 0.2159], ["H", "2i", -0.0062, 0.1307, 0.4431], ["H", "2i", 0.0715, 0.2868, 0.2115], ["H", "2i", 0.1725, 0.1594, 0.2433], ["H", "2i", 0.1968, 0.5504, 0.7958], ["H", "2i", 0.2547, 0.5133, 0.3675], ["H", "2i", 0.3201, 0.7477, 0.7668], ["H", "2i", 0.3525, 0.73, 0.5519], ["Fe", "2i", 0.0601, 0.2598, 0.7428], ["Fe", "2i", 0.2313, 0.1747, 0.9154], ["Fe", "2i", 0.4349, 0.1848, 0.7908], ["C", "2i", 0.0339, 0.1416, 0.9185], ["C", "2i", 0.023, 0.6014, 0.1858], ["C", "2i", 0.0868, 0.3086, 0.602], ["C", "2i", 0.0762, 0.2149, 0.2604], ["C", "2i", 0.1, 0.2852, 0.3997], ["C", "2i", 0.1294, 0.8401, 0.3422], ["C", "2i", 0.1677, 0.4146, 0.4791], ["C", "2i", 0.2107, 0.5478, 0.7046], ["C", "2i", 0.241, 0.5257, 0.4615], ["C", "2i", 0.2775, 0.6543, 0.6857], ["C", "2i", 0.2973, 0.0317, 0.9375], ["C", "2i", 0.2948, 0.6441, 0.563], ["C", "2i", 0.3141, 0.2825, 0.0782], ["C", "2i", 0.3816, 0.7271, 0.0906], ["C", "2i", 0.4581, 0.2285, 0.6613], ["C", "2i", 0.5072, 0.0306, 0.758], ["O", "2i", 0.0812, 0.5124, 0.1416], ["O", "2i", 0.0889, 0.8936, 0.0738], ["O", "2i", 0.2516, 0.9085, 0.399], ["O", "2i", 0.2627, 0.6696, 1.0151], ["O", "2i", 0.3354, 0.935, 0.9485], ["O", "2i", 0.3677, 0.3545, 0.1831], ["O", "2i", 0.4477, 0.0694, 0.2623], ["O", "2i", 0.4681, 0.2597, 0.5768], ["S", "2i", 0.18, 0.0798, 0.6984], ["S", "2i", 0.3101, 0.3523, 0.8697]], "relaxed_in": "r²SCAN+rVV10", "starting_structure": "a measured one from the Crystallography Open Database"}, "values": {"magnetic_order": "none", "kind_of_order_is_decided_in_this_method": true, "net_moment_μB_per_formula_unit": 0.0}, "ground_state": {"method": "r²SCAN+rVV10", "program": "dft", "energy_above_hull_meV_per_atom": 297}, "notes_on_the_results": {"notes": ["Its volume ends 8% smaller than in the measured structure from which it began. The calculation leaves out thermal and zero-point expansion.", "No moments survive from a start with parallel spins.", "In our tests on crystals of molecules, so narrow a gap in r²SCAN+rVV10 was typically 40 to 50% narrower than HSE06's."]}}